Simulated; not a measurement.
{"formula": "In7GaP8", "space_group": "F-43m", "property": "barrier to an ion's migration", "of": {"ion": "P", "charge": -3, "mechanism": "vacancy", "path": "the easiest"}, "method": {"name": "r²SCAN+rVV10 in a supercell, on paths from nudged elastic bands in the learned potential PET-MAD", "program": "The DFT code, with UPET 0.3.1 and ASE 3.30 for the paths", "known_error": "Ions with a charge of over 2, whose supercells err more, weren't tested against measurements, but plain r²SCAN missed 15 measured barriers of other vacancies by 0.12 eV on average."}, "caution": "The crystal's structure or ground state is in some doubt; see the notes after the results.", "structure": {"cell": {"a": 11.661}, "sites": [["In", "4a", 0, 0, 0], ["In", "24g", 0.0004, 0.25, 0.25], ["Ga", "4b", 0.5, 0.5, 0.5], ["P", "16e", 0.3804, 0.3804, 0.3804], ["P", "16e", 0.875, 0.875, 0.875]], "relaxed_in": "r²SCAN+rVV10", "starting_structure": "an ordered model of a disordered alloy, made by putting other elements into a structure from the Materials Project or the Crystallography Open Database and relaxing it with the learned potential PET-OMat"}, "values": {"barrier_eV": null}, "ground_state": {"method": "r²SCAN+rVV10", "program": "dft", "energy_above_hull_meV_per_atom": 14, "magnetic_order": "none"}, "notes_on_the_results": {"notes": ["No barrier is given, since with the charge of P as a simple ion, the vacancy's supercell has no gap left, so either that isn't its charge or the supercell is too small.", "The search ran in the learned potential PET-MAD, in a supercell of 64 atoms that repeats every 11.7 Å, with the crystal's lattice held. The vacancy is made by removing P³⁻, against a uniform background charge. A real vacancy may take a lower charge than that.", "As the potential relaxes it in this supercell, without DFT, the vacancy is lowest at P2. It is 0.23 eV higher at P1. In r²SCAN+rVV10, P2 is the lowest, and P1 is 0.19 eV higher.", "Energies are counted from the vacancy's lowest form, and the potential's values, in the same supercell, are in brackets. Those come from structures that the potential relaxed and DFT didn't. The vacancy's hops calculated in r²SCAN+rVV10 are one from P2 to P2, of 4.12 Å along ⟨110⟩, with its saddle at 0.62 eV (2.44); another from P2 to P2, of 4.12 Å along ⟨110⟩, at 1.44 eV (2.36).", "DFT's steps broke off before they had settled the saddle at 0.62 eV and the saddle at 1.44 eV, so each of those energies is only the last step's, and is no result. The potential's own energies, on structures that it relaxed and DFT didn't, give 2.44 eV in this supercell. DFT has no energy for the saddle that limits the path, and each figure that it has comes from a run that broke down, so it is no result.", "In the supercell the potential has 2.44 eV for the saddle that limits its own easiest path, and on the same structures, with no atom moved, a second potential, PET-OMat, has 2.01 eV.", "The remaining notes are on the crystal's structure and ground state.", "At its size, the gap in r²SCAN+rVV10 is typically 20 to 40% too narrow, by our tests, and can be under half the real one."]}, "run_times": {"this_property": ["The learned potential PET-MAD, relaxations and nudged elastic bands for a vacancy's hops (63 atoms, at least 5 paths, minima and saddles relaxed again with 255 atoms): 7.9 min on 16 vCPUs (Intel Xeon).", "The learned potential PET-MAD, finite-difference Hessian to precondition DFT's steps, 4 runs (63 atoms): 34 to 46 s each on 4 vCPUs, summing to 2.8 min.", "r²SCAN+rVV10 single point, 26 runs (63 atoms, 1 k-point, charged cell): 14 to 30 s each on 4 vCPUs (AMD EPYC), summing to 9.1 min.", "Together these used 2.9 vCPU-hours."]}}